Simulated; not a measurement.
{"formula": "Nb5Si3", "space_group": "I4/mcm", "property": "optical response and colour of a metal", "method": {"name": "r²SCAN", "program": "dft", "known_error": "In our tests on 21 metals, its reflectance near 633 nm missed the measured one by 4 percentage points in the median, but by 19 to 28 in copper, TiN and AuAl₂, and in an earlier test by 38 in VN."}, "notes": ["The spectrum is that of independent particles, without local fields or spin–orbit coupling. The free electrons' damping isn't calculated, but taken as 0.1 eV. The transitions between bands are smeared by 0.1 eV, and their lifetimes, which would smooth peaks and dips, are left out.", "A reflectance is a flat surface's at normal incidence, and the colour is that of its mirror reflection in daylight. They and ε are means over polarisations. The film is free-standing and has that mean ε, and the sunlight is AM1.5G. The sphere is far smaller than the wavelength, and a value for a range is a mean over photon energy.", "The lowest plasmon is taken as the first energy at which ε₁ rises through zero with an ε₂ under 2, or under 5 if that zero is sharp. The strongest peak of energy loss can lie far higher. Over 8 eV ε₁ often grazes zero, so the plasmon can be many eV wide, and another zero could have counted. Its energy hasn't been tested against measurement.", "The remaining notes are on the crystal's structure and ground state.", "A real form can lie above another if it is made at high pressure or temperature. DFT can also misrank two forms, as r²SCAN puts rutile above anatase, and hcp Co above bcc."], "caution": "The crystal's structure or ground state is in some doubt; see the notes after the results.", "values": {"unscreened_plasma_energy_of_free_electrons_eV": 3.05, "least_unscreened_plasma_energy_over_polarisations_eV": 2.9, "polarisation_of_plasmon_and_onset": "none, as they are those of the mean ε", "lowest_plasmon_eV": 20.47, "interband_onset_eV": null, "reflectance_percent": {"450 nm": 51, "550 nm": 53, "633 nm": 57, "650 nm": 57}, "permittivity_at_633_nm": {"ε1": 1.2, "ε2": 25}, "interband_ε2": {"0.5 eV": 77, "0.75 eV": 55, "1 eV": 45, "1.25 eV": 32, "1.5 eV": 30, "2 eV": 24, "3 eV": 18, "5 eV": 11}, "colour_CIELAB": {"L*": 78, "a*": 1, "b*": 2, "C*": 2}, "sunlight_absorbed_by_an_opaque_piece_percent": 41, "daylight_through_a_10_nm_film_percent": 20, "width_of_hyperbolic_range_eV": 0.0, "absorption_of_a_small_sphere_in_water_um2_per_um3": {"400 to 700 nm": 12, "700 to 1350 nm": 4.3}, "mean_interband_ε2_from_800_to_2500_nm": 46}, "structure": {"cell": {"a": 10.05, "c": 5.064}, "sites": [["Nb", "4b", 0, 0.5, 0.25], ["Nb", "16k", 0.0761, 0.2189, 0], ["Si", "4a", 0, 0, 0.25], ["Si", "8h", 0.1645, 0.6645, 0]], "relaxed_in": "r²SCAN", "starting_structure": "a measured one from the Crystallography Open Database"}, "ground_state": {"method": "r²SCAN", "program": "dft", "energy_above_hull_meV_per_atom": 44, "magnetic_order": "none"}, "notes_on_the_results": {"notes": ["The free electrons' plasma energy is 3.05 eV (3.1 across c and 2.9 along c). The mean ε₁ first rises through zero at 1.22 eV, but with an ε₂ of 33 that is too damped to count as a plasmon. The lowest zero that is sharp, or has little loss, is the plasmon at 20.47 eV.", "Up to 8 eV, the mean ε₂ of the transitions between bands has a local peak of 11 at 6.9 eV. It is already over 1 at 0.3 eV, the lowest energy that is looked at, so no onset is given. A clear window, in which it stays under 1 just above the plasmon, is looked for only where the plasmon lies under 5 eV.", "The absorption of a small sphere of it in water has no strong, clear peak between 0.5 and 5 eV, but rises to 47 μm² per μm³ by 5 eV. The sphere's plasmon needs ε₁ near −3.5 and a small ε₂.", "From 6.04 eV to 6.93 eV, ε₁ is negative for one polarisation and positive for another, and that is the widest of several such stretches. But to count as hyperbolic it has to be larger in size than ε₂ in both, and no such range is 0.05 eV wide. Within that stretch it comes nearest at 6.80 eV, where ε is 0.76 + 10i across c and −1.2 + 12i along c.", "The remaining notes are on the crystal's structure and ground state.", "The crystal lies 44 meV per atom above another structure of this formula, a measured one (COD 1528784) in space group I4/mcm too but with its atoms arranged differently."]}, "run_times": {"this_property": ["r²SCAN single point with independent-particle optics (16 atoms, 320 k-points, 127 empty bands): 52 min on 4 vCPUs (AMD EPYC)."]}}